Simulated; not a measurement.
{"formula": "BaZn2As2", "space_group": "Pnma", "property": "point defect", "of": {"defect": "interstitial As"}, "method": {"name": "HSE06 supercell at one k-point, with the atoms held where r²SCAN left them after a search in PBEsol, and corrected for its size", "program": "VASP 6.6.1, with our DFT code for the band gap and the permittivities, our DFT code for the step to the valence-band top, and pydefect 0.10.1 for the correction", "known_error": "This sort of defect wasn't checked systematically, but donors' levels deeper than 0.1 eV were 0.3 eV from measured ones on average, and anion vacancies' 0.5 eV. Any check of this hybrid's levels against measurement, here or in the notes, used r²SCAN's step from the supercell's highest filled level to the valence-band top. None was repeated with the hybrid's own step, which is used here. That step is calculated in our DFT code, and is taken to be the same in VASP."}, "notes": ["Charges from +1 to −3 were calculated, in a supercell of 60 atoms whose images lie 10.0 Å apart. There, at one mean-value k-point, away from Γ, VASP relaxed 15 defect structures with PBEsol, and then, with r²SCAN, the best at each charge that the defect held. A relaxation stops, often at its first step in the second functional, once it is predicted to gain under 4 meV more in the first or 8 meV in the second, and that gain is counted. One that runs out of steps may have up to 50 meV left. The size correction (after Kumagai and Oba) uses a static permittivity of 19 to 24 by axis, from our DFT code's perturbation theory with r²SCAN. That functional gives this crystal a direct gap of only 0.54 eV, so the permittivity is a rough one, from a coarse k-mesh that avoids the points of high symmetry.", "Only its likeliest places were calculated, so a lower one may have been missed. Only the nearest neighbours are listed, so longer bonds may be left out."], "caution": "The crystal's structure or ground state is in some doubt; see the notes after the results.", "structure": {"cell": {"a": 10.032, "b": 4.246, "c": 10.874}, "sites": [["Ba", "4c", 0.247, 0.25, 0.3262], ["Zn", "4c", 0.048, 0.25, 0.6172], ["Zn", "4c", 0.099, 0.25, 0.0505], ["As", "4c", 0.3504, 0.25, 0.0399], ["As", "4c", 0.4788, 0.25, 0.6595]], "relaxed_in": "r²SCAN", "starting_structure": "a measured one from the Crystallography Open Database"}, "values": {"host_band_gap_eV": 0.78, "stable_charges": [1, -1], "further_charges_may_be_stable": true, "transition_levels": [{"charges": "+1/-1", "above_valence_band_eV": 0.25, "below_conduction_band_eV": 0.53}]}, "ground_state": {"method": "r²SCAN", "program": "our DFT code", "energy_above_hull_meV_per_atom": 0, "magnetic_order": "none"}, "notes_on_the_results": {"notes": ["VASP then ran HSE06 on three of the defect's structures and on the perfect cell, with the atoms held. Those are the states that were stable in r²SCAN or might become so, and the hybrid hasn't tested any other charge. The valence-band top is the perfect cell's highest level, moved by HSE06's own step from its k-point to the true top, and the gap of 0.8 eV is HSE06's by our DFT code. The step from the perfect cell's highest filled level to the valence-band top is 0.30 eV, by two HSE06 runs in our DFT code on r²SCAN's structures: the perfect supercell at its one k-point, and the crystal's own cell on a k-mesh. Having only one k-point shifts that level, usually downwards through the exact exchange, and counting the step from it cancels that error.", "As the Fermi level rises through the gap, the defect's charge goes from +1 to −1. (+1/−1) lies 0.25 eV above the valence-band top and 0.53 eV below the conduction-band bottom. It takes more than one electron at once, but there the charge 0 lies 0.08 eV higher, so near that a negative U isn't shown.", "Counting from the valence-band top, the study from r²SCAN's energies, in the same gap, has (+1/−1) at 0.28 eV.", "At a charge of −1, it has 3 Zn at 2.35 to 2.86 Å, 1 As at 2.37 Å and 2 Ba at 3.08 to 3.30 Å, and one As atom has moved 0.9 Å away from it. At a charge of +1, it has 3 As at 2.46 to 2.71 Å and 3 Zn at 2.57 to 2.69 Å.", "The remaining notes are on the crystal's structure and ground state.", "Learned potentials relaxed some other structures of this formula and put them higher, and DFT didn't calculate them, so one may still be lower.", "At its size, the gap in r²SCAN is typically 20 to 40% too narrow, by our tests, and can be under half the real one."]}, "run_times": {"this_property": ["Our DFT code, r²SCAN single point (20 atoms, 24 k-points): 17 s on 4 vCPUs (Intel Xeon 6975P-C).", "Our DFT code, HSE06 single point (20 atoms, 32 k-points): 1.8 min on 32 vCPUs (AMD EPYC).", "Our DFT code, r²SCAN single point with band energies (20 atoms, 63 k-points, bands at 4 k-points): 18 s on 4 vCPUs (AMD EPYC 9R45).", "Our DFT code, r²SCAN DFPT permittivity and Born charges with their ground state (20 atoms, 20 k-points): 46 s on one H100 GPU.", "Our DFT code, r²SCAN DFPT Γ-point phonons with their ground state (20 atoms, 20 k-points): 24 min on 16 vCPUs (AMD EPYC).", "pydefect, finite-size charge corrections, 17 runs: 2 to 4 s each on 4 vCPUs, summing to 42 s.", "Our DFT code, HSE06 single point of the perfect supercell for the step to the valence-band top (60 atoms, 1 k-point): 16 s on 16 vCPUs (Intel Xeon).", "Our DFT code, HSE06 single point with band edges for the step to the valence-band top (20 atoms, 54 k-points): 23 s on 16 vCPUs (Intel Xeon).", "Its runs, timed or not, include those on the perfect crystal, and the semilocal search for the defect's structures."]}}